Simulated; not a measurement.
{"material": "amorphous Ti₄₂Ta₂₃Zr₁₉Al₁₆ oxide", "family": "amorphous high-κ oxides", "design": {"base": "Ti", "second": "Zr", "second_percent": 19, "third": "Al", "third_percent": 16, "fourth": "Ta", "fourth_percent": 23, "nitrogen": 0}, "nominal_atomic_percent": {"Al": 5.27, "O": 67.05, "Ta": 7.58, "Ti": 13.84, "Zr": 6.26}, "method": "One cell of this glass, which learned potentials quenched from the melt and DFT then relaxed. One cell's values scatter about the glass's. Springs kept the hot anions from pairing. So fast a quench leaves more disorder than a real glass has, and the composition may really crystallise or unmix. VASP then calculated the cells in r²SCAN+rVV10 at one k-point, without spin. A cell counts as relaxed if no force is over 0.15 eV/Å. A learned potential proposes how the ions follow a strain or a field, and directions in which it slides are pinned. That can leave one cell's modulus a fifth too high. The moduli are Voigt's averages, an upper bound. Neighbours are counted within 1.32 times the cation's usual distance to its three nearest anions, and their means are over the cations. The mean bond length averages each kind of bond's median. The formation energy is from the elements' crystals and molecules, whose runs had their own cutoff and k-meshes, with no correction. The electrons' responses are plain r²SCAN's. The spectrum is of independent electrons on a finer mesh, with the empty bands raised by HSE06's shift. Tauc's line is fitted where α is 30,000 to 200,000 per cm, and no gap is given where it ends well below the cells' lowest transitions. The index is at 633 nm, from ε∞ in a finite field, with that spectrum's dispersion.", "check_against_measurements": {"summary": "Against measurements on dense films and bulk glasses of oxides and oxynitrides, this method's mean error, and its root-mean-square error in a change, were: density 1% low and 5% (45 cases); Young's modulus 18% low and 21% (29 cases); index 1% high and 3% (34 cases); dielectric constant κ 3% low and 37% (76 cases); Tauc gap 13% low and 23% (31 cases, and 1 with no value). Over amorphous materials of all sorts, they were 1% high and 2% for 50 bond lengths, and 1% high and 13% for 53 coordination numbers. No formation energy or thermal conductivity was compared.", "properties": {"density": {"bar": "met", "least_change_taken_as_resolved": "12%"}, "Young's modulus": {"bar": "missed, with an error in a change of 21% (23% among films), against a bar of 11% and 64% for predicting no change", "least_change_taken_as_resolved": "26%"}, "refractive index": {"bar": "missed, with an error in a change of 4.1% among films, against a bar of 3.5% and 19% for predicting no change", "least_change_taken_as_resolved": "7%"}, "dielectric constant κ": {"bar": "missed, with an error in a change of 37% (45% among films), against a bar of 15% and 90% for predicting no change", "least_change_taken_as_resolved": "57%"}, "Tauc gap": {"bar": "missed, with an error in a change of 23%, against a bar of 9% and 39% for predicting no change", "least_change_taken_as_resolved": "26%"}, "mean bond length": {"bar": "missed, with an error in a change of 2.7% among films, against a bar of 2% and 22% for predicting no change", "least_change_taken_as_resolved": "4%"}, "mean coordination number": {"bar": "missed, with an error in a change of 13% (15% among films), against a bar of 10% and 69% for predicting no change", "least_change_taken_as_resolved": "17%"}}}, "atoms_in_the_cell": {"Al": 5, "O": 65, "Ta": 7, "Ti": 14, "Zr": 6}, "density_g_per_cm3": 5.001, "youngs_modulus_gpa": 81.571, "mean_coordination": 5.469, "mean_bond_length_angstrom": 1.969, "formation_energy_ev_per_atom": -3.261, "static_dielectric_constant": 18.638, "refractive_index": 2.139, "tauc_gap_ev": 4.084, "bulk_modulus_gpa": 31.046, "shear_modulus_gpa": 38.401, "electronic_dielectric_constant": 4.372, "hse06_gap_between_levels_at_gamma_ev": 3.915, "failures": [], "structure_from_the_learned_potential": {"cubic_cell_side_angstrom": 10.764, "positions_angstrom": {"Al": [[3.296, 9.211, 4.759], [6.428, 6.956, 7.834], [3.793, 0.218, 7.331], [2.194, 7.007, 2.585], [10.23, 8.541, 2.197]], "O": [[2.662, 6.783, 6.714], [7.94, 10.284, 6.005], [5.029, 7.811, 7.065], [2.524, 10.202, 3.608], [6.81, 5.328, 7.283], [10.517, 2.753, 0.9], [8.183, 1.555, 3.996], [0.577, 5.166, 10.28], [7.337, 2.705, 1.359], [5.652, 6.28, 4.986], [2.632, 2.228, 3.933], [3.688, 1.862, 6.396], [9.626, 3.572, 7.946], [10.363, 10.25, 7.957], [5.599, 10.719, 7.12], [5.568, 7.677, 2.615], [3.95, 7.1, 9.566], [4.731, 3.203, 2.031], [7.444, 6.782, 1.269], [0.716, 2.401, 9.294], [3.3, 4.854, 4.217], [4.263, 4.389, 6.48], [6.917, 5.026, 3.151], [5.56, 5.241, 0.464], [10.134, 1.56, 6.274], [0.765, 0.708, 2.094], [9.296, 7.251, 3.042], [9.35, 4.944, 1.847], [1.411, 8.158, 8.438], [6.637, 7.339, 9.546], [1.126, 8.198, 1.931], [3.044, 7.516, 4.167], [5.676, 2.9, 4.467], [0.538, 6.251, 5.167], [10.091, 0.407, 10.25], [4.165, 9.105, 0.997], [3.425, 1.391, 8.711], [7.444, 8.022, 6.886], [3.446, 6.256, 1.501], [7.863, 4.462, 9.735], [6.601, 9.107, 0.725], [7.978, 1.818, 8.543], [7.806, 3.415, 6.067], [5.768, 2.924, 8.242], [7.34, 8.647, 4.272], [3.864, 9.755, 8.815], [10.095, 3.876, 4.307], [10.233, 8.341, 6.198], [8.32, 5.971, 4.915], [10.708, 5.892, 7.763], [1.72, 10.295, 10.364], [5.036, 9.556, 4.51], [9.526, 8.738, 0.547], [2.084, 3.995, 7.68], [9.72, 9.858, 3.275], [4.571, 0.545, 2.211], [5.622, 0.754, 10.152], [2.69, 1.51, 0.76], [3.028, 9.622, 6.448], [0.878, 5.734, 2.715], [3.65, 3.897, 9.884], [9.287, 8.097, 8.862], [2.11, 3.893, 1.564], [6.939, 10.674, 2.702], [7.618, 9.974, 9.018]], "Ta": [[3.829, 4.379, 0.97], [3.904, 3.143, 4.957], [3.335, 8.068, 8.14], [0.313, 4.455, 1.238], [7.323, 6.927, 3.208], [0.498, 4.261, 8.594], [3.864, 3.155, 8.15]], "Ti": [[6.338, 9.235, 5.932], [8.282, 10.379, 4.041], [6.536, 0.649, 8.67], [0.773, 1.222, 0.383], [5.429, 9.596, 2.435], [0.71, 7.119, 6.775], [3.845, 6.143, 5.327], [7.86, 8.609, 10.308], [6.944, 4.904, 5.265], [9.2, 2.561, 5.169], [2.49, 0.921, 2.679], [10.184, 5.681, 3.941], [7.555, 3.753, 8.152], [9.034, 9.047, 7.288]], "Zr": [[9.959, 1.435, 8.356], [6.258, 1.894, 2.694], [0.106, 9.286, 9.747], [7.516, 4.632, 0.968], [5.279, 7.296, 0.499], [3.753, 0.052, 10.646]]}}, "structure_relaxed_by_dft": {"cubic_cell_side_angstrom": 10.67, "positions_angstrom": {"Al": [[3.275, 9.17, 4.672], [6.314, 6.823, 7.693], [3.787, 0.238, 7.223], [2.12, 7.029, 2.553], [10.079, 8.337, 2.059]], "O": [[2.42, 6.72, 6.621], [7.999, 10.296, 5.815], [4.745, 7.255, 6.977], [2.526, 10.056, 3.428], [6.825, 5.243, 7.103], [10.316, 2.682, 0.906], [8.244, 1.593, 3.873], [1.161, 4.822, 10.628], [7.195, 2.734, 1.234], [5.635, 6.173, 4.763], [2.61, 2.087, 4.079], [3.735, 1.929, 6.353], [9.656, 3.571, 8.14], [10.253, 10.123, 7.744], [5.592, 0.015, 7.004], [5.419, 7.654, 2.603], [3.722, 7.022, 9.557], [4.544, 3.265, 2.423], [7.259, 6.784, 1.248], [0.853, 2.258, 9.255], [3.15, 4.851, 4.313], [4.289, 4.374, 6.428], [7.053, 4.884, 3.038], [5.388, 5.152, 0.647], [10.285, 1.743, 6.076], [0.759, 0.801, 2.125], [9.158, 7.122, 2.992], [9.393, 5.215, 1.03], [1.328, 8.139, 8.351], [6.447, 7.228, 9.41], [1.071, 8.116, 1.695], [2.992, 7.477, 4.138], [5.829, 2.993, 4.565], [0.23, 5.498, 5.671], [9.973, 0.397, 10.062], [4.043, 9.057, 0.98], [3.413, 1.351, 8.614], [7.155, 8.109, 6.821], [3.295, 6.149, 1.528], [7.586, 4.505, 9.527], [6.441, 9.063, 0.675], [8.019, 1.758, 8.332], [8.094, 3.458, 5.913], [5.828, 2.826, 8.094], [7.318, 8.632, 4.131], [3.925, 9.628, 8.698], [9.957, 3.913, 3.572], [10.051, 7.984, 6.087], [8.198, 5.952, 4.879], [10.663, 5.901, 8.331], [1.684, 10.222, 10.265], [5.007, 9.58, 4.446], [9.331, 8.629, 0.471], [2.172, 4.094, 7.839], [9.72, 9.718, 3.114], [4.565, 0.628, 2.149], [5.602, 0.837, 10.093], [2.659, 1.572, 0.727], [3.028, 9.543, 6.364], [0.801, 5.871, 2.975], [3.772, 3.689, 9.925], [9.112, 8.021, 8.702], [2.04, 3.737, 2.027], [6.917, 10.664, 2.594], [7.477, 9.907, 8.924]], "Ta": [[3.621, 4.261, 1.095], [3.934, 3.177, 4.82], [3.229, 7.972, 8.069], [0.206, 4.253, 1.665], [7.162, 6.846, 3.193], [0.675, 4.221, 8.925], [3.919, 3.134, 8.082]], "Ti": [[6.373, 9.396, 5.758], [8.296, 10.316, 3.836], [6.476, 0.753, 8.583], [0.745, 1.195, 0.363], [5.387, 9.555, 2.306], [0.551, 6.825, 6.934], [3.802, 6.152, 5.381], [7.673, 8.52, 10.14], [6.85, 4.757, 5.188], [9.34, 2.625, 4.892], [2.495, 0.966, 2.655], [10.036, 5.731, 4.156], [7.652, 3.687, 8.013], [8.954, 8.941, 7.137]], "Zr": [[10.01, 1.453, 8.162], [6.256, 1.983, 2.676], [0.057, 9.193, 9.663], [7.452, 4.689, 0.854], [5.091, 7.186, 0.5], [3.733, 0.103, 10.51]]}}, "run_times": ["melt and quench on the learned potential PET-MAD-S 1.6 (with VASP's single points, to correct its pressure), 6 runs (97 to 104 atoms): 7,873 to 8,875 s each on 4 vCPUs (AMD EPYC).", "r²SCAN+rVV10 relaxation in VASP, 6 runs (97 to 104 atoms): 266 to 3,216 s each on 16 vCPUs (AMD EPYC, Intel Xeon).", "r²SCAN response to a field in VASP, 4 runs (97 to 100 atoms): 1,732 to 2,848 s each on 16 vCPUs (AMD EPYC).", "r²SCAN+rVV10 force constants in VASP, 4 runs (97 to 100 atoms): 522 to 1,176 s each on 16 vCPUs (AMD EPYC, Intel Xeon).", "r²SCAN+rVV10 elastic constants in VASP, 6 runs (97 to 104 atoms): 957 to 3,424 s each on 16 vCPUs (AMD EPYC, Intel Xeon).", "HSE06 levels in VASP, 4 runs (97 to 100 atoms): 164 to 488 s each on 16 vCPUs (AMD EPYC, Intel Xeon).", "r²SCAN optical spectrum in VASP, 4 runs (97 to 100 atoms): 752 to 1,062 s each on 16 vCPUs (AMD EPYC).", "r²SCAN response to a field in VASP (again, by damped steps, as the Born charges had missed their sum rule) (100 atoms): 1,764 s on 16 vCPUs (Intel Xeon)."]}